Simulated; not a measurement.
{"formula": "CsRbYb2P2", "space_group": "P4mm", "property": "relaxed structure and formation energy", "method": {"name": "r²SCAN+rVV10", "program": "our DFT code", "known_error": "On compounds with a large volume per atom in our tests, it missed measured formation enthalpies by 0.06 eV per atom and volumes by 1.7% on average. Its competing phases and elements may have used any of our builds. Put on one zero, their energies agreed within 0.13 meV per atom in nine of ten, but about one magnetic run in fifty ended in another state."}, "notes": ["A learned potential took the relaxation's first steps, and DFT finished it. No distortion of lower symmetry was looked for, except any that an order of spins or orbitals brings, so the crystal may be unstable against one.", "The hull is built from a list of measured and predicted phases of these elements, in the same method. Most of those were relaxed by a learned potential and then loosely by DFT, which in a few left the potential's cell as it was.", "A label such as P1 counts that element's sites, in the structure's order.", "The formation energy is relative to bcc Cs, bcc Rb, fcc Yb and black P (measured enthalpies usually start from red P or else from white P, which lies higher).", "Our list of phases has no other structure of this formula, so none was compared.", "r²SCAN binds trivalent Yb too weakly, by about 0.6 eV for each Yb atom beyond its usual error, and divalent YbCl₂ by 0.4, in our tests against measurement.", "With spin–orbit coupling a gap in r²SCAN+rVV10 is usually too narrow, so it needn't be nearer the real one than the gap without."], "caution": "Some of these results are doubtful; see the notes after them.", "values": {"formation_energy_eV_per_atom": -0.973, "energy_above_hull_meV_per_atom": 48, "cohesive_energy_eV_per_atom": 3.17, "band_gap_eV": 0.11, "gap_is_direct": false, "least_direct_gap_eV": 0.15, "density_g_per_cm3": 5.33, "volume_Å3_per_atom": 32.5, "magnetic_order": "none", "formation_energy_with_spin_orbit_eV_per_atom": -0.958, "band_gap_with_spin_orbit_eV": 0.0, "states_at_fermi_level_with_spin_orbit_per_eV_per_atom": null, "dimensions_of_bonding": 3, "is_polar": true, "nearest_neighbours_Å": {"Yb–P": 2.83, "Cs–P": 3.56, "Rb–P": 3.57}, "neighbours": {"Cs": "5 P (1 at 3.56 and 4 at 3.86 Å) [CsP₅ square pyramid; 1 more P at 4.38 Å]", "Rb": "5 P (1 at 3.57 and 4 at 3.85 Å) [RbP₅ square pyramid; 1 more P at 4.38 Å]", "Yb": "4 P (2 at 2.83 and 2 at 2.84 Å) and 4 Yb at 3.50 Å [YbP₄ tetrahedron, angles 104 to 122°]", "P1": "4 Yb at 2.83 Å, 1 Cs at 3.56 Å and 4 Rb at 3.85 Å", "P2": "4 Yb at 2.84 Å, 1 Rb at 3.57 Å and 4 Cs at 3.86 Å"}, "shortest_distances_of_other_pairs_Å": {"Rb–Yb": 3.88, "Cs–Yb": 3.9}, "lowest_mixture_of_other_formulas": [{"formula": "Yb4P3", "space_group": "I-43d", "share_of_atoms": 0.583, "formation_energy_eV_per_atom": -1.558, "structure_is_by_analogy": true}, {"formula": "Rb", "share_of_atoms": 0.167}, {"formula": "Cs3P2", "space_group": "C2/c", "share_of_atoms": 0.139, "formation_energy_eV_per_atom": -0.523, "structure_is_by_analogy": true}, {"formula": "Cs3P", "space_group": "P6_3cm", "share_of_atoms": 0.111, "formation_energy_eV_per_atom": -0.35, "structure_is_by_analogy": true}], "energy_above_that_mixture_meV_per_atom": 48}, "structure": {"cell": {"a": 4.954, "c": 7.945}, "sites": [["Cs", "1a", 0, 0, 0], ["Rb", "1b", 0.5, 0.5, 0.2464], ["Yb", "2c", 0.5, 0, 0.6214], ["P", "1a", 0, 0, 0.4483], ["P", "1b", 0.5, 0.5, 0.7971]], "relaxed_in": "r²SCAN+rVV10", "before_relaxation": {"source": "a calculated one from the Open Quantum Materials Database", "space_group": "P4mm", "cell": {"a": 5.046, "c": 7.924}, "sites": [["Cs", "1a", 0, 0, 0], ["Rb", "1b", 0.5, 0.5, 0.2556], ["Yb", "2c", 0.5, 0, 0.6269], ["P", "1a", 0, 0, 0.4482], ["P", "1b", 0.5, 0.5, 0.8058]]}}, "notes_on_the_results": {"notes": ["The values with spin–orbit coupling rest on a further run, with no atom moved. All the others leave it out. In our tests on six compounds, our DFT code and VASP differed by 0.01 eV per atom on average in the coupling's effect on the formation energy. The states vary steeply with energy near the Fermi level, so their average can be far from the density at that level itself.", "With a gap as narrow as this crystal's, r²SCAN+rVV10 can put the wrong valley lowest, as it does in Ge.", "Through its 4 P, Yb shares edges with 4 Yb, and corners with 4 Yb (Yb–P–Yb 121 to 122°). That count leaves out Cs and Rb.", "No moments survive from a start with parallel spins.", "The band gap is indirect, from a point near k = (0.31, 0.31, 0.5) to Γ. The least direct gap lies at Γ. r²SCAN puts ytterbium's filled 4f states too high, so the real gap may be much wider than r²SCAN's. Here k is in the reciprocal axes of the conventional cell.", "With spin–orbit coupling it has no gap, as the valence and conduction bands touch."]}, "run_times": {"relaxation_and_ground_state": ["The learned potential PET-MAD, first guess at the structure, which DFT may not use (6 atoms): 10 s on 4 vCPUs (Intel Xeon).", "Our DFT code, r²SCAN+rVV10 single point, 5 runs (6 atoms): from 10 s (64 k-points) to 26 s (256 k-points) on 4 vCPUs (Intel Xeon), summing to 86 s.", "Our DFT code, r²SCAN+rVV10 relaxation (6 atoms, 96 k-points, 6 steps): 34 s on 4 vCPUs (Intel Xeon).", "Our DFT code, r²SCAN+rVV10 single point (6 atoms, 64 k-points, spin-polarised, light settings): 17 s on 4 vCPUs (Intel Xeon).", "Our DFT code, r²SCAN+rVV10 single point with band energies, 2 runs (6 atoms, 128 k-points): 22 s (bands at 73 k-points) and 22 s (bands at 10 k-points) on 4 vCPUs (Intel Xeon).", "Our DFT code, r²SCAN+rVV10+SOC single point with band energies (6 atoms, 64 k-points, bands at 10 k-points): 27 s on 4 vCPUs (Intel Xeon).", "Our DFT code, r²SCAN+rVV10+SOC single point with density of states (6 atoms, 108 k-points, 864-point k-mesh for the density of states): 12 s on 16 vCPUs (AMD EPYC).", "Together these used 18 vCPU-minutes."]}}